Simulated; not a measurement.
{"formula": "Ti20Al3Si9", "space_group": "Pm", "property": "Bader charges", "method": {"name": "r²SCAN, with Bader's analysis of the density", "program": "our DFT code", "known_error": "In our tests on over 100 crystals, our DFT code's and VASP's mean charges of an element differed by 0.01 e in the median, and by about 0.3 e at most, in perchlorates, where our DFT code's match a calculation with all the electrons."}, "notes": ["Sites are numbered by element in the order of the structure's list, and are given only where an element's atoms differ by 0.05 e or more.", "A Bader charge is not an oxidation state: in a salt it's usually smaller, and in an alloy it also counts how the atoms share the space.", "Our own script averages the atoms' charges, and gives any maximum of the density on a bond between two like atoms of a non-metal or metalloid to those atoms.", "Electrons between the atoms, as in an electride, count as an atom's unless the density has a maximum there."], "caution": "The crystal's structure or ground state is in some doubt; see the notes after the results.", "structure": {"cell": {"a": 7.498, "b": 5.159, "c": 13.017, "beta": 89.97}, "sites": [["Ti", "1a", 0, 0, 0], ["Ti", "1a", 0.0048, 0, 0.2482], ["Ti", "1a", 0.1407, 0, 0.6188], ["Ti", "1a", 0.5048, 0, 0.4942], ["Ti", "1a", 0.5074, 0, 0.7472], ["Ti", "1a", 0.6391, 0, 0.1222], ["Ti", "1b", 0.1249, 0.5, 0.1214], ["Ti", "1b", 0.2555, 0.5, 0.4949], ["Ti", "1b", 0.2577, 0.5, 0.7431], ["Ti", "1b", 0.6249, 0.5, 0.6212], ["Ti", "1b", 0.7568, 0.5, 0.2475], ["Ti", "1b", 0.7555, 0.5, 0.9961], ["Ti", "2c", 0.3851, 0.2525, 0.2912], ["Ti", "2c", 0.3872, 0.2551, 0.9549], ["Ti", "2c", 0.8771, 0.2553, 0.7907], ["Ti", "2c", 0.8845, 0.2527, 0.4515], ["Al", "1a", 0.1827, 0, 0.8194], ["Al", "1a", 0.2772, 0, 0.1223], ["Al", "1a", 0.7789, 0, 0.6206], ["Si", "1a", 0.1862, 0, 0.4248], ["Si", "1a", 0.6865, 0, 0.3171], ["Si", "1a", 0.6858, 0, 0.9268], ["Si", "1b", 0.0795, 0.5, 0.3155], ["Si", "1b", 0.08, 0.5, 0.9251], ["Si", "1b", 0.4875, 0.5, 0.123], ["Si", "1b", 0.5742, 0.5, 0.8152], ["Si", "1b", 0.5789, 0.5, 0.4273], ["Si", "1b", 0.9861, 0.5, 0.6212]], "relaxed_in": "r²SCAN", "starting_structure": "a calculated one from the Materials Project"}, "values": {"mean_charges_e": {"Ti": 1.07, "Al": -1.28, "Si": -1.96}, "charges_of_unlike_sites_e": {"Ti1": 1.04, "Ti2": 1.1, "Ti3": 1.04, "Ti4": 1.1, "Ti5": 1.05, "Ti6": 1.08, "Ti7": 1.09, "Ti8": 1.12, "Ti9": 1.08, "Ti10": 1.09, "Ti11": 1.15, "Ti12": 1.13, "Ti13": 1.07, "Ti14": 1.03, "Ti15": 1.02, "Ti16": 1.07, "Si1": -1.94, "Si2": -1.93, "Si3": -1.96, "Si4": -1.91, "Si5": -2.01, "Si6": -2.01, "Si7": -1.94, "Si8": -1.92, "Si9": -2.01}, "mean_basin_volumes_Å3": {"Ti": 12.0, "Al": 20.5, "Si": 22.5}}, "ground_state": {"method": "r²SCAN", "program": "our DFT code", "energy_above_hull_meV_per_atom": 21, "magnetic_order": "antiferromagnetic"}, "notes_on_the_results": {"notes": ["The remaining notes are on the crystal's structure and ground state.", "DFT often gives a metal weak moments that the real one lacks, so this one's may not be real."]}, "run_times": {"this_property": ["Our DFT code, r²SCAN single point with Bader charges (64 atoms, 96 k-points, spin-polarised): 16 min on 16 vCPUs (Intel Xeon)."]}}